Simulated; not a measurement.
{"molecule": "H2O", "what": "How water ionises, takes up an electron and breaks into ions, in the gas", "formula": "H2O", "about": "Each species is calculated as one molecule in vacuum, in its lowest form found. Molecules are chosen to fill series, and some have never been made.", "series": ["The ions of the hydroxyl compounds ROH, in the gas", "The ions of the compounds HOX, in the gas", "The ions of MH2, in the gas", "The ions of OHX, in the gas", "The ions of OX2, in the gas", "The ions of OH₂₋ₙFₙ, in the gas", "The ions of OH₂₋ₙClₙ, in the gas", "The ions of OH₂₋ₙBrₙ, in the gas", "Ions by the loss of H from the hydroxyl compounds ROH, in the gas", "Ions by the loss of H from the compounds HOX, in the gas", "Ions by the loss of all but OH from the compounds HOX, in the gas", "Ions by the loss of H from MH2, in the gas", "Ions by the loss of H from OHX, in the gas", "Ions by the loss of X from OHX, in the gas", "Ions by the loss of X from OX2, in the gas"], "method": {"program": "PySCF 2.15.1, with density fitting. Our own code converges most of its orbitals, by direct minimisation, moves the atoms, and does some of its sums in a faster order.", "structures": "Relaxed in ωB97X-D3(BJ) and def2-TZVP (def2-SVP on C and H past 12 atoms), with core potentials beyond Kr, and with diffuse s and p functions for an anion. Differences of its forces gave the harmonic vibrations. Hirshfeld's charges and spins rest on spherical, spin-restricted Hartree–Fock atoms in their ground configurations, with fractional fillings.", "search": "A neutral's shapes, conformers and spins were searched with the learned potential OrbMol-v2, and then with DFT. Each ion was relaxed in its likely spins, first in def2-SVP, from the neutral's structure, from forms that the potential proposed and, with up to 8 atoms, from stretched and bent ones. It's the lowest form that any start reached, even if its bonds changed. Other isomers weren't searched for, and may lie lower.", "energies": "Differences of single points on those structures, with all electrons and scalar relativity (X2C), in x2c-TZVPPall with diffuse s, p and d functions (on H, x2c-TZVPall with a diffuse s). Each electronic state is the lowest found in ωB97X-D3(BJ), and the other methods start from it. Open shells are unrestricted, and so is a singlet where that was found to lower it. The main method is ωB97M-V, whose VV10 term is added after convergence, and B2GP-PLYP is a double hybrid. Each species has the spin that is lowest in ωB97M-V, unless all three other functionals put another lower. PBE0, and r²SCAN more so, tend to spread a hole or an extra electron too widely, which makes such ions too stable. An anion counts only if it holds its electron, in ωB97M-V and at its own structure, since the energy of one that doesn't depends on the basis.", "CCSD(T)": "On BHandHLYP's determinant of the same state, in x2c-QZVPPall with diffuse s to f functions (on H, x2c-TZVPPall with diffuse s and p). The empty orbitals are cut to the natural ones with fillings over about 10⁻⁴, and MP2 adds the rest. The valence is correlated, with the outer core of groups 1 to 12 and the filled d shell of groups 13 and 14. It isn't extrapolated to a complete basis.", "shared_terms": "Every method's value includes the same spin–orbit shift, from two-component X2C with Boettger's screening, in a split-valence basis, with 30% exact and 70% non-collinear Slater exchange, whose spin part is scaled where a transition metal's spin would otherwise change. In tests that scaling itself lowered a state by up to 0.14 eV (2% of an ionisation energy), and which states had it isn't recorded. The shift can also miss much of a degenerate level's lowering, which matters most in small radicals of heavy metals. Adiabatic values and thresholds are for 0 K, with the same unscaled zero-point energies. Vertical ones have none. An affinity is positive where the anion lies below the neutral.", "neutrals_whose_search_was_refined_in_PBE0-D3(BJ)_in_dft": ["H2O", "OH"]}, "checks_against_measurements": ["On 58 measured vertical ionisation energies of main-group molecules (all closed-shell, and mostly halides, hydrides and organics), ωB97M-V is off by a mean of 0.14 eV (1.3%), which passes the limit of 3% that was set beforehand, as do its trends. Its mean signed error is -0.7%, and its largest is 0.64 eV. Its differences between related molecules are 8% off, and 123 of the 123 that are clearly not zero have the right sign. The other methods' mean errors are PBE0-D3(BJ) 2.6% on 58, r²SCAN-D4 3.9% on 58, B2GP-PLYP-D3(BJ) 1.5% on 58, CCSD(T) 0.8% on 57.", "On 34 measured adiabatic ionisation energies of main-group molecules (mostly small hydrides, halides and alkyls, and none of Ga, In, Sn or Zn), ωB97M-V is off by a mean of 0.16 eV (1.6%), which passes the limit of 3% that was set beforehand, as do its trends. It had no case like this one, so this counts as unchecked.", "On 16 measured thresholds of dissociative ionisation (of halomethanes, three hydrides and three carbonyls), ωB97M-V is off by a mean of 0.25 eV (2.1%), which passes the limit of 3% that was set beforehand, as do its trends. It had no case like this one, so this counts as unchecked.", "Vertical affinities and the other thresholds have no check of their own."], "check_of_the_search": "120 of these molecules, of up to 25 atoms, were drawn at random and calculated again from other starts, with twice the search. Of 63 main-group ones, 59 kept their ionisation energies and adiabatic affinity within 0.05 eV (about 0.5% of an ionisation energy), and in 1 a value changed by over 0.2 eV or only one search found the ion. Of 57 with a transition metal, 54 kept their ionisation energies and adiabatic affinity within 0.05 eV (about 0.5% of an ionisation energy), and in none a value changed by over 0.2 eV or only one search found the ion.", "check_in_a_second_code": "Psi4 1.11 repeated ωB97M-V's single points for 56 small molecules drawn at random, from its own first guess and with no search for the electronic state. Of 99 adiabatic ionisation energies and affinities, 88 agree within 0.02 eV (about 0.2% of an ionisation energy, or 1% of an affinity), and 9 differ by over 0.1 eV. In 8 of those Psi4's total energies are the higher, as they would be if it stopped in a higher state. The median difference is 0.3 meV. ", "ionisation": {"vertical_ionisation_energy": {"eV": {"ωB97M-V": 12.65, "PBE0-D3(BJ)": 12.58, "r²SCAN-D4": 12.54, "B2GP-PLYP-D3(BJ)": 12.65, "CCSD(T)": 12.71}, "agreement": "They agree on its sign, and span 0.17 eV (1% of ωB97M-V's).", "of_which_eV": {"spin–orbit": 0.0}}, "adiabatic_ionisation_energy": {"eV": {"ωB97M-V": 12.48, "PBE0-D3(BJ)": 12.4, "r²SCAN-D4": 12.36, "B2GP-PLYP-D3(BJ)": 12.48, "CCSD(T)": 12.54}, "agreement": "They agree on its sign, and span 0.18 eV (1% of ωB97M-V's).", "of_which_eV": {"zero-point": -0.07, "spin–orbit": 0.0}}, "the_ion's_relaxation_from_the_neutral's_structure_in_ωB97M-V_eV": -0.1, "the_orbital_that_is_emptied_in_ωB97M-V": {"percent_on": {"O 2p": 99}, "rms_radius_Å": 0.8, "without_that_electron_it_is_a": "doublet"}}, "attachment": {"notes": ["At the neutral's structure, H2O⁻ isn't bound in these calculations, so no vertical affinity is given.", "No form of H2O⁻ was found that holds its electron and lies less than 1 eV above H2O, in ωB97X-D3(BJ) and without zero-point energy."]}, "breaking": {"a_threshold_is": "The least energy that an electron has to bring, for two parts at rest in their lowest forms. An ion can appear later than that, since no barrier or rate of breaking is calculated, and attachment happens only at the molecule's resonances, which aren't calculated either. A negative threshold means that the step gives out energy. To break a bond into neutrals or an ion pair, an electron usually has to excite the molecule first, which can take several eV more than the energy given. Only the breaks that are listed were calculated, and another, such as one within a ligand or the loss of H2 or HX, may need less.", "breaks": [{"parts": [{"species": "OH", "name": "hydroxyl radical", "spins": {"OH": "doublet", "OH⁺": "triplet", "OH⁻": "singlet"}, "in_ωB97M-V_eV": {"adiabatic ionisation energy": 12.98, "adiabatic electron affinity": 1.7}}, {"species": "H", "name": "hydrogen atom", "spins": {"H": "doublet", "H⁺": "singlet", "H⁻": "singlet"}, "in_ωB97M-V_eV": {"adiabatic ionisation energy": 13.45, "adiabatic electron affinity": 0.76}}], "thresholds": [{"bond dissociation energy at 0 K": "H2O → OH + H", "eV": {"ωB97M-V": 4.99, "PBE0-D3(BJ)": 4.87, "r²SCAN-D4": 4.87, "B2GP-PLYP-D3(BJ)": 4.93, "CCSD(T)": 5.04}, "agreement": "They agree on its sign, and span 0.17 eV (3% of ωB97M-V's).", "of_which_eV": {"zero-point": -0.35, "spin–orbit": 0.0}}, {"dissociative ionisation": "e⁻ + H2O → OH⁺ + H + 2 e⁻", "eV": {"ωB97M-V": 17.97, "PBE0-D3(BJ)": 17.83, "r²SCAN-D4": 17.86, "B2GP-PLYP-D3(BJ)": 17.85, "CCSD(T)": 17.96}, "agreement": "They agree on its sign, and span 0.14 eV (1% of ωB97M-V's).", "of_which_eV": {"zero-point": -0.39, "spin–orbit": 0.0}, "dissociation_energy_of_H2O⁺_into_these_in_ωB97M-V_eV": 5.49}, {"dissociative ionisation": "e⁻ + H2O → OH + H⁺ + 2 e⁻", "eV": {"ωB97M-V": 18.44, "PBE0-D3(BJ)": 18.51, "r²SCAN-D4": 18.47, "B2GP-PLYP-D3(BJ)": 18.5, "CCSD(T)": 18.64}, "agreement": "They agree on its sign, and span 0.20 eV (1% of ωB97M-V's).", "of_which_eV": {"zero-point": -0.35, "spin–orbit": 0.0}, "dissociation_energy_of_H2O⁺_into_these_in_ωB97M-V_eV": 5.97}, {"dissociative attachment": "e⁻ + H2O → OH⁻ + H", "eV": {"ωB97M-V": 3.29, "PBE0-D3(BJ)": 3.29, "r²SCAN-D4": 3.25, "B2GP-PLYP-D3(BJ)": 3.19, "CCSD(T)": 3.26}, "agreement": "They agree on its sign, and span 0.10 eV (3% of ωB97M-V's).", "of_which_eV": {"zero-point": -0.35, "spin–orbit": 0.0}}, {"dissociative attachment": "e⁻ + H2O → OH + H⁻", "eV": {"ωB97M-V": 4.23, "PBE0-D3(BJ)": 4.29, "r²SCAN-D4": 4.19, "B2GP-PLYP-D3(BJ)": 4.42, "CCSD(T)": 4.32}, "agreement": "They agree on its sign, and span 0.23 eV (5% of ωB97M-V's).", "of_which_eV": {"zero-point": -0.35, "spin–orbit": 0.0}}, {"ion pair": "e⁻ + H2O → OH⁻ + H⁺ + e⁻", "eV": {"ωB97M-V": 16.74, "PBE0-D3(BJ)": 16.93, "r²SCAN-D4": 16.86, "B2GP-PLYP-D3(BJ)": 16.76, "CCSD(T)": 16.86}, "agreement": "They agree on its sign, and span 0.19 eV (1% of ωB97M-V's).", "of_which_eV": {"zero-point": -0.35, "spin–orbit": 0.0}}]}], "notes": ["In ωB97M-V the lowest dissociative ionisation here is e⁻ + H2O → OH⁺ + H + 2 e⁻, at 17.97 eV. It's the lowest in the other methods too.", "In ωB97M-V the lowest dissociative attachment here is e⁻ + H2O → OH⁻ + H, at 3.29 eV. It's the lowest in the other methods too."]}, "structures": [{"species": "H2O", "spin": "singlet", "in_ωB97X-D3(BJ)": {"parts": [{"part": "O", "count": 1, "Hirshfeld_charge_e": -0.34}, {"part": "H", "count": 2, "distances_Å": {"O–H": 0.961}, "Hirshfeld_charge_e": 0.17}], "angles_degrees": {"H–O–H": [105]}, "zero_point_energy_eV": 0.584, "harmonic_wavenumbers_cm⁻¹": "1625 3846 3951", "atoms_Å": "O 0.000 0.000 0.000; H -0.761 -0.587 -0.006; H 0.765 -0.581 -0.026"}}, {"species": "H2O⁺", "spin": "doublet", "⟨S²⟩_in_ωB97M-V": 0.75, "starts_relaxed": {"by the learned potential": 18, "by DFT": 7}, "in_ωB97X-D3(BJ)": {"parts": [{"part": "O", "count": 1, "Hirshfeld_charge_e": 0.31, "Hirshfeld_spin": 0.95}, {"part": "H", "count": 2, "distances_Å": {"O–H": 1.005}, "Hirshfeld_charge_e": 0.34, "Hirshfeld_spin": 0.03}], "angles_degrees": {"H–O–H": [110]}, "zero_point_energy_eV": 0.51, "harmonic_wavenumbers_cm⁻¹": "1442 3373 3417", "atoms_Å": "O 0.000 0.000 0.000; H -0.842 -0.549 -0.004; H 0.801 -0.605 -0.053"}}], "run_times": ["ωB97X-D3(BJ) relaxations of a neutral species, with its vibrations, and its single points in four functionals and with spin–orbit coupling, and its ions at that structure, its Hartree–Fock orbitals and its dipole in small fields, in PySCF, 3 runs (1 to 3 atoms): 6 to 22 s each on 4 vCPUs (AMD EPYC).", "CCSD(T) in a quadruple-zeta basis, in PySCF, 8 runs (1 to 3 atoms): 4 to 11 s each on 4 vCPUs (AMD EPYC).", "search over the ions' shapes, conformers and spins, with the learned potential OrbMol-v2 (3 atoms): 15 s on 4 vCPUs (AMD EPYC).", "ωB97X-D3(BJ) relaxations of a cation, with its vibrations, and its single points in four functionals and with spin–orbit coupling, in PySCF, 3 runs (1 to 3 atoms): 4 to 21 s each on 4 vCPUs (AMD EPYC).", "ωB97X-D3(BJ) relaxations of an anion, in PySCF (3 atoms): 13 s on 4 vCPUs (AMD EPYC).", "ωB97X-D3(BJ) relaxations of an anion, with its vibrations, and its single points in four functionals and with spin–orbit coupling, in PySCF, 2 runs (1 to 2 atoms): 4 to 16 s each on 4 vCPUs (AMD EPYC)."]}